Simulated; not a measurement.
{"formula": "Cd4Be3Si3O12Te", "space_group": "P-43n", "property": "Pockels effect", "method": {"name": "r²SCAN perturbation theory for χ⁽²⁾, the Raman tensors, the Born charges and the vibrations at Γ, in a clamped cell at 0 K and at low optical frequency", "program": "The DFT code, with our own scripts for combining those by Veithen, Gonze and Ghosez's formula", "known_error": "In our tests on ten bulk crystals with gaps over 1.5 eV in r²SCAN, a main entry was typically 16% from the measured one and 0.6 to 1.3 times it, but three or four times off against films of AlN and GaN, and other entries were rougher."}, "notes": ["r is in Voigt's notation, with x, y and z along a, b and c. Symmetry gives the entries that aren't listed, and all change sign in the inverted crystal.", "Each largest value is over all polarisations of the light and directions of the field. The field's sense, which isn't given, is the one that makes r positive, and its parts' signs follow that.", "A field E changes the refractive index n by −n³rE/2.", "A direction in square brackets is a lattice vector's.", "The values leave out spin–orbit coupling.", "The remaining notes are on the crystal's structure and ground state.", "The gap in r²SCAN is typically 20 to 30% too narrow, by our tests.", "With spin–orbit coupling a gap in r²SCAN is usually too narrow, so it needn't be nearer the real one than the gap without."], "caution": "The crystal's structure or ground state is in some doubt; see the notes after the results.", "values": {"largest_r_pm_per_V": 2.04, "largest_n3r_pm_per_V": 12.8, "largest_n3r_over_the_permittivity_along_the_field_pm_per_V": 1.6, "of_the_largest_r": {"light_polarised": "along [111]", "field": "along [111]", "electrons_part_pm_per_V": 0.25, "ions_part_pm_per_V": 1.79, "clamped_permittivity_along_the_field": 8.03, "vibrations_that_give_most": [{"frequency_cm-1": 112, "part_pm_per_V": 1.4, "kinetic_energy": "65% on O and 23% on Cd"}, {"frequency_cm-1": 204, "part_pm_per_V": 0.32, "kinetic_energy": "69% on O and 19% on Cd"}]}, "r_pm_per_V": {"r41": 1.77}, "electrons_parts_pm_per_V": {"r41": 0.22}, "ions_parts_pm_per_V": {"r41": 1.55}, "refractive_index": 1.845}, "structure": {"cell": {"a": 8.591}, "sites": [["Cd", "8e", 0.1857, 0.1857, 0.1857], ["Be", "6c", 0.25, 0.5, 0], ["Si", "6d", 0.25, 0, 0.5], ["O", "24i", 0.0626, 0.3538, 0.6464], ["Te", "2a", 0, 0, 0]], "relaxed_in": "r²SCAN", "starting_structure": "a calculated one from the Materials Project"}, "ground_state": {"method": "r²SCAN", "program": "dft", "energy_above_hull_meV_per_atom": 0, "magnetic_order": "none"}, "notes_on_the_results": {"notes": ["The electrons' response keeps r²SCAN's own gap, which is about 3.5 eV on its k-mesh, though a mesh can miss the band edges. The cell is clamped, as above its acoustic resonances, so the part that a piezoelectric strain adds is left out.", "The product n³r is largest for about the same light and field as r.", "The ratio of n³r to the clamped permittivity along the field is largest for about the same light and field as r.", "The remaining notes are on the crystal's structure and ground state.", "The ground state's band edges weren't searched for again with spin–orbit coupling, so its gap with that may be too wide."]}, "run_times": {"this_property": ["r²SCAN DFPT Raman tensors and χ⁽²⁾ with their ground state (46 atoms, 2×2×2 k-mesh, 3×3×3 k-mesh for the density and further k-points of its own for the field's response): 6.5 min on 16 vCPUs (Intel Xeon).", "r²SCAN DFPT Γ-point phonons, permittivity and Born charges with their ground state (46 atoms, 3×3×3 k-mesh, further k-points of its own for the field's response): 4.6 min on 16 vCPUs (Intel Xeon).", "Together these used 3.0 vCPU-hours."]}}